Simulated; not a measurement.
{"formula": "Y3Ir8Zn", "space_group": "R3m", "property": "plasma frequency and Fermi velocity", "method": {"name": "r²SCAN", "program": "The DFT code and BoltzTraP2 26.3.1", "known_error": "In our tests on 28 metals, its plasma frequencies missed the measured ones by 13% in the median and were mostly too high, most of all in the magnets Fe and FeSn, at 1.7 and 2.6 times the measured."}, "notes": ["BoltzTraP2 interpolated the bands from 728 irreducible k-points. The sums over the Fermi surface are at 300 K, without spin–orbit coupling. The plasma frequency is Drude's, unscreened. All electrons are taken to have one mean free path λ, which isn't calculated. Correlations that make electrons heavier are left out."], "structure": {"cell": {"a": 5.294, "c": 25.846}, "sites": [["Y", "3a", 0, 0, 0], ["Y", "3a", 0, 0, 0.1287], ["Y", "3a", 0, 0, 0.5119], ["Ir", "3a", 0, 0, 0.3152], ["Ir", "3a", 0, 0, 0.8157], ["Ir", "9b", 0.1664, 0.8336, 0.3989], ["Ir", "9b", 0.1665, 0.8335, 0.9002], ["Zn", "3a", 0, 0, 0.6399]], "relaxed_in": "r²SCAN", "starting_structure": "a calculated one from the Alexandria database"}, "values": {"plasma_frequency_eV": 2.69, "rms_fermi_velocity_1e5_m_per_s": 2.33, "resistivity_times_mean_free_path_1e-16_ohm_m2": 17.7, "lowest_plasma_frequency_eV": 2.61, "highest_plasma_frequency_eV": 2.73, "resistivity_times_mean_free_path_along_best_axis_1e-16_ohm_m2": 17.0, "resistivity_times_mean_free_path_along_worst_axis_1e-16_ohm_m2": 19.1}, "ground_state": {"method": "r²SCAN", "program": "dft", "energy_above_hull_meV_per_atom": 69, "magnetic_order": "none"}, "notes_on_the_results": {"notes": ["The plasma frequency is 2.73 eV in the ab plane and 2.61 along c, with a root mean square of 2.69. On their own k-mesh, these sums have 0.89 states per eV and atom at the Fermi level.", "The resistivity times λ is 17.0 × 10⁻¹⁶ Ω m² in the ab plane and 19.1 along c, with a harmonic mean of 17.7."]}, "run_times": {"this_property": ["r²SCAN single point with band energies (12 atoms, 256 k-points, bands at 48 k-points): 33 s on 4 vCPUs (Intel Xeon).", "r²SCAN single point with band energies, 6 runs (12 atoms, 256 k-points): from 17 s (bands at 132 k-points) to 46 s (bands at 728 k-points) on 16 vCPUs (AMD EPYC), summing to 3.3 min.", "BoltzTraP2, band interpolation and Boltzmann transport, 4 runs (12 atoms, 7 bands): from 4 s (48 irreducible k-points) to 6 s (728 irreducible k-points) on 4 vCPUs (AMD EPYC), summing to 18 s.", "Together these used 56 vCPU-minutes."]}}